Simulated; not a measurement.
{"title": "the first reaction of H₂O₂ near the Si–Si dimer bond of (*Si)₂(*SiH)SiH, on Si(100)-(2×1), with one H on each dimer atom (strained by -2%)", "sort": "an etchant's first reaction at a bond", "process": "chemical etching, by neutral molecules or atoms in a vacuum, with no ions, light or solvent", "equation": "the surface + H₂O₂(g) → H₂O (near the surface, with no covalent bond to it) + O (on a further Si51 and a further Si56), with the surface's Si51–Si56 parted", "notation": "A star marks an atom that is bound to the rest of the solid, a dot a dangling bond, and (g) one molecule or atom in the gas.", "surface": "Si(100)-(2×1), with one H on each dimer atom. The slab was compressed by 2% along both directions of its plane, and its held atoms kept their heights.", "molecules": ["H₂O₂, hydrogen peroxide"], "method": {"slab": "The slab was cut from the bulk crystal, with 7 atomic layers and an H-capped back. The lowest 2 layers and their H are held. For this record DFT relaxed all but the 32 held atoms of the slab's 80 (Si₅₆H₂₄), in a periodic cell of 10.65 by 10.65 Å at 90° (1.14 nm²) that is 27.5 Å high. The cell's sides and the held atoms' places were set beforehand, with our DFT code, another plane-wave PAW code.", "dft": "Plane-wave PAW DFT in VASP 6.6.1, with a cutoff of 500 eV, a 2×2 mesh of k-points shifted from Γ by 0.5 and 0.5 of a step, Gaussian smearing of 0.01 eV and a dipole correction. Each gas is one molecule in a box, at the same cutoff. The PAW datasets are VASP's H_GW, O_GW_new and Si, whose projectors are applied in real space on slabs. Structures were converged on r²SCAN+rVV10's own forces, to 0.03 eV/Å unless a doubt says otherwise, by our optimiser, in which a learned potential only chooses the next point. Each energy is then a single point from a fresh start, with its total moment held at a whole number. Where a closed shell on a slab had orbitals that polarise easily, or a narrow gap, a start with opposed moments was tried too, and a triplet if that won, if the gap was narrow or, in r²SCAN+rVV10, if one atom had filled and empty levels close together. A molecule with a small gap was tried at other total moments. Other methods began from r²SCAN+rVV10's moments, and on a slab kept an open shell's total. The lowest state is given, and that search can miss a lower one. The values in HSE06-D3(BJ), rev-vdW-DF2 and RPBE are such single points on r²SCAN+rVV10's structures, and not those methods' own minima or saddles. RPBE has no dispersion term, so can put a state that dispersion binds, as it does a large adsorbed molecule, far too high. The values on a finer k-mesh are single points on the same structures. Short launches in RPBE start each run, seed its spins, and print the charges of r²SCAN+rVV10's orbitals, which they then hold still. Their energies and forces, of which VASP can warn, aren't used. HSE06's exact exchange is on VASP's coarser grid (PRECFOCK = Fast), which by an estimate puts about 1% of such cases off by 0.02 to 0.05 eV, or over 10% of a small value.", "search": "Paths were searched with the potential PET-MAD (PET-MAD-S 1.6, learned from r²SCAN without spin), with D3(BJ) added. From 3 choices of reacting atoms it relaxed 112 poses with the bonds half made, tried to climb from 18 of them to saddles, and drove the bonds from 10 other starts, and found 15 paths, repeats included. The choices were of these sorts: end on; side on. 4 of the lowest paths were then tried in DFT. The record gives one that runs downhill from the gas if there is one, and otherwise the lowest, preferring those without side reactions. Each saddle has a negative curvature in DFT, and was followed down on both sides. A lower path, or another reaction altogether, may exist. Any barrier between the gas and the path's start wasn't searched for in DFT. Beside those counts, a second search from 40 new starts, with another learned potential, offered DFT no further path. Paths that begin after some other reaction were refused.", "zero_point_terms": "They are harmonic, from the vibrations of 12 atoms at and around the reacting bonds, with all the others held. DFT's are from central differences of 0.03 Å, which soften the turning of an X–H, so that a free H₂'s or HF's reads up to about 200i cm⁻¹. "}, "known_errors": ["Where 17 saddles from the same search were set against experiments, mostly for small molecules on silicon and metals, r²SCAN+rVV10's energy from the gas was off by 0.38 eV on average (70% of their mean size), and too low in 16. Against seven measured activation energies of eliminations from silanes, halodisilanes and germanes in the gas, r²SCAN+rVV10 with zero-point terms was off by 0.18 eV on average (8%), and missed our mark on the changes between like reactions (0.28 eV off, or about 100% of their mean size). On those molecules ωB97M-V (7%) and CCSD(T) (5%) met our marks. The highest step of one atom's removal didn't predict the measured activation energies of eight whole etches of Si and SiO₂, and missed our mark. Three of those, all by halogens or their atoms, had a stage for which no path to a stable product was found, and the other five were off by 0.8 eV on average (about 80%). These checks, and any counts of repeated searches, are from calculations in our DFT code, another code. The quickest 26 of 28 steps that were searched afresh in both codes had the same sort of outcome, though in one a search found only a part of the path. Their r²SCAN+rVV10 barriers and other energies differed by a mean 0.018 eV (under 2%), and by at most 0.05 eV but for two reaction energies (0.13 and 0.28 eV), whose searches probably found different products. The other 2 weren't compared.", "In a random 44 steps with a whole barrier, a harder search from another seed moved that by a mean 0.04 eV (3%), and lowered no highest saddle by over 0.05 eV, but in two it found only a barrier 0.3 or 0.5 eV (5 or 48%) higher. Of eight with a partial or stray path, it lowered one by 1.05 eV (75% of those barriers' mean). Of 11 with no barrier, it gave a saddle in one. ", "Energies are electronic ones, extrapolated to no smearing, with no zero-point, thermal or entropy terms and no spin–orbit coupling. They hold for this slab and coverage, and the slab's size wasn't varied for this case.", "Only this bond was searched, so the etchant may react more easily at another. "], "doubts": ["This is the flat monohydride, whereas a wafer that was last cleaned in HF is rougher and richer in H.", "Some of these results are doubtful; see the notes after them."], "reacting_bonds": {"mechanism_searched": "A search for the cleavage of just this bond found no path from the whole etchant and surface. So this one asked only for one O–O bond's parting beside it, and the equation tells what followed.", "how_the_search_began": "side on", "bonds_to_break": ["O81–O82"], "pairs_that_the_search_drew_together": ["Si49–O81", "Si52–O82"], "bonds_free_to_break_or_stay": ["Si49–Si52"]}, "outcome": "One saddle was found on the path.", "values": [{"quantity": "barrier", "definition": "The energy of the saddle less that of the path's start.", "eV": {"r²SCAN+rVV10": 0.76, "HSE06-D3(BJ)": 1.15, "rev-vdW-DF2": 0.56, "RPBE": 0.72, "r²SCAN+rVV10 on a finer k-mesh": 0.76}, "agreement": "The slab's 3 methods with dispersion span 0.59 eV, or 78% of r²SCAN+rVV10's value.", "zero_point_term_to_add_eV": {"r²SCAN+rVV10": -0.04}}, {"quantity": "saddle's energy from the gas", "definition": "The energy of the saddle less that of the reactants apart. It's negative where the saddle lies below the gas's level.", "eV": {"r²SCAN+rVV10": 0.5, "HSE06-D3(BJ)": 0.94, "rev-vdW-DF2": 0.34, "RPBE": 0.83, "r²SCAN+rVV10 on a finer k-mesh": 0.5}, "agreement": "The slab's 3 methods with dispersion agree on the sign, and span 0.60 eV, or 120% of r²SCAN+rVV10's value. RPBE, without dispersion, has the same sign as r²SCAN+rVV10.", "zero_point_term_to_add_eV": {"r²SCAN+rVV10": -0.02}}, {"quantity": "reverse barrier", "definition": "The energy of the saddle less that of the path's end.", "eV": {"r²SCAN+rVV10": 5.88, "HSE06-D3(BJ)": 6.16, "rev-vdW-DF2": 5.4, "RPBE": 5.34, "r²SCAN+rVV10 on a finer k-mesh": 5.88}, "agreement": "The slab's 3 methods with dispersion span 0.76 eV, or 13% of r²SCAN+rVV10's value.", "zero_point_term_to_add_eV": {"r²SCAN+rVV10": -0.03}}, {"quantity": "largest rise", "definition": "Each method's own largest rise from one state to a later one, between the reactants and the products, among the states that it calculated. In r²SCAN+rVV10 it's from the path's start to the saddle.", "eV": {"r²SCAN+rVV10": 0.76, "HSE06-D3(BJ)": 1.15, "rev-vdW-DF2": 0.56, "RPBE": 0.83, "r²SCAN+rVV10 on a finer k-mesh": 0.76}, "agreement": "The slab's 3 methods with dispersion span 0.59 eV, or 78% of r²SCAN+rVV10's value.", "zero_point_term_to_add_eV": {"r²SCAN+rVV10": -0.04}}, {"quantity": "adsorption energy", "definition": "The energy of the path's start less that of the reactants apart. It's negative where the gas binds, before it reacts. Only places near the reacting sites were searched.", "eV": {"r²SCAN+rVV10": -0.26, "HSE06-D3(BJ)": -0.21, "rev-vdW-DF2": -0.22, "RPBE": 0.1, "r²SCAN+rVV10 on a finer k-mesh": -0.26}, "agreement": "The slab's 3 methods with dispersion agree on the sign, and span 0.05 eV, or 19% of r²SCAN+rVV10's value. RPBE, without dispersion, has the opposite sign to r²SCAN+rVV10.", "zero_point_term_to_add_eV": {"r²SCAN+rVV10": 0.03}}, {"quantity": "reaction energy", "definition": "The energy of the path's end less that of the reactants apart. It's negative where the step releases energy. The product is the minimum in which this path ends, and may not be the lowest.", "eV": {"r²SCAN+rVV10": -5.38, "HSE06-D3(BJ)": -5.22, "rev-vdW-DF2": -5.07, "RPBE": -4.51, "r²SCAN+rVV10 on a finer k-mesh": -5.38}, "agreement": "The slab's 3 methods with dispersion agree on the sign, and span 0.31 eV, or 6% of r²SCAN+rVV10's value. RPBE, without dispersion, has the same sign as r²SCAN+rVV10.", "zero_point_term_to_add_eV": {"r²SCAN+rVV10": 0.01}}], "rate_constants": {"about": "log₁₀ of rates in s⁻¹ over one saddle at one site, by harmonic transition-state theory. Each takes its method's energies, and r²SCAN+rVV10's quantum vibrations of the atoms that the zero-point terms cover, with those under 50 cm⁻¹ raised to that. The spread is that of the methods with dispersion. It isn't the whole error, since tunnelling, other paths, anharmonic motion and the other atoms' entropy are left out. None is given where a barrier is too low for the theory, or from a molecule that the method binds by under 3kT. They haven't been checked against measurements, and aren't rates of growth or etching.", "tables": [{"of": "From the gas over the saddle. It's for a free site and an ideal gas at 1 Torr, and holds while adsorbed molecules mostly desorb again. None is given where they would mostly fill the site.", "rates": [{"celsius": 25, "log10_per_second": {"r²SCAN+rVV10": -6.7, "HSE06-D3(BJ)": -14.1, "rev-vdW-DF2": -3.9, "RPBE": -12.2}, "spread_in_decades": 10.2}, {"celsius": 250, "log10_per_second": {"r²SCAN+rVV10": -2.9, "HSE06-D3(BJ)": -7.1, "rev-vdW-DF2": -1.3, "RPBE": -6.1}, "spread_in_decades": 5.8}, {"celsius": 600, "log10_per_second": {"r²SCAN+rVV10": -0.7, "HSE06-D3(BJ)": -3.2, "rev-vdW-DF2": 0.3, "RPBE": -2.6}, "spread_in_decades": 3.5}]}, {"of": "From the path's start over the saddle. The molecule can desorb instead, so this doesn't rank gases by how readily they react.", "rates": [{"celsius": 25, "log10_per_second": {"r²SCAN+rVV10": -0.8, "HSE06-D3(BJ)": -7.4, "rev-vdW-DF2": 2.6, "RPBE": null}, "spread_in_decades": 10.0}, {"celsius": 250, "log10_per_second": {"r²SCAN+rVV10": 4.3, "HSE06-D3(BJ)": 0.6, "rev-vdW-DF2": 6.3, "RPBE": null}, "spread_in_decades": 5.7}, {"celsius": 600, "log10_per_second": {"r²SCAN+rVV10": 7.1, "HSE06-D3(BJ)": null, "rev-vdW-DF2": null, "RPBE": null}}]}, {"of": "Backwards from the path's end over the saddle. ", "rates": [{"celsius": 25, "log10_per_second": {"r²SCAN+rVV10": -87.2, "HSE06-D3(BJ)": -91.8, "rev-vdW-DF2": -79.1, "RPBE": -78.0}, "spread_in_decades": 12.7}, {"celsius": 250, "log10_per_second": {"r²SCAN+rVV10": -44.7, "HSE06-D3(BJ)": -47.3, "rev-vdW-DF2": -40.1, "RPBE": -39.5}, "spread_in_decades": 7.2}, {"celsius": 600, "log10_per_second": {"r²SCAN+rVV10": -22.1, "HSE06-D3(BJ)": -23.7, "rev-vdW-DF2": -19.3, "RPBE": -18.9}, "spread_in_decades": 4.4}]}]}, "states": {"about": "All of these are r²SCAN+rVV10's, unless a key names another method. An atom's number is its place in the cell, and a bonded neighbour is any atom within about 1.3 times the sum of the covalent radii, which at a saddle can be a mere contact. Energies count from the surface before the step, with any arriving gas far away. An imaginary wavenumber is from DFT's curvature along a direction that the optimiser's model gave, so its size is roughly a lower limit. Stiff vibrations are the harmonic ones above 1300 cm⁻¹, of the atoms around the reacting bonds alone. A slab's gap and edges are those of the whole thin slab at its k-points, surface states and underside included, so they aren't the material's own. Those points omit Γ, so they can overstate even the slab's gap, and serve only to compare states. Where a molecule has no bound empty level, its LUMO is a state of its box. The dipole is the whole cell's, and is positive where its positive end is on top. Bader's charges are left out where their basins were doubtful, and on a slab with covalent bonds between like atoms, where their signs can mislead. Hirshfeld's are on another scale, and are usually several times smaller. ", "in_order": [{"state": "the surface before the step", "is": "a minimum", "lengths_Å": {"Si49–Si52": 2.4}, "stiff_vibrations_per_cm": [2157, 2163], "bonded_neighbours_Å": {"Si49": "H73 1.49, Si48 2.33, Si41 2.33, Si52 2.40", "Si52": "H76 1.49, Si43 2.33, Si44 2.33, Si49 2.40"}, "hirshfeld_charges_e": {"Si49": 0.07, "Si52": 0.07}, "gap_eV": {"r²SCAN+rVV10": 1.66, "HSE06-D3(BJ)": 2.12}, "band_edges_from_the_vacuum_eV": {"r²SCAN+rVV10": {"highest_filled": -5.05, "lowest_empty": -3.39}, "HSE06-D3(BJ)": {"highest_filled": -5.3, "lowest_empty": -3.18}}, "dipole_e_Å": 0.04}, {"state": "the arriving gas", "is": "a molecule of H₂O₂", "lengths_Å": {"O81–O82": 1.45}, "stiff_vibrations_per_cm": [1326, 1430, 3721, 3733], "bonded_neighbours_Å": {"O81": "H83 0.97, O82 1.45", "O82": "H84 0.97, O81 1.45"}, "hirshfeld_charges_e": {"O81": -0.16, "O82": -0.16}, "homo_lumo_gap_eV": {"r²SCAN+rVV10": 5.91, "HSE06-D3(BJ)": 7.35}}, {"state": "the path's start", "is": "a minimum", "energy_eV": -0.26, "lengths_Å": {"O81–O82": 1.45, "Si49–O81": 3.4, "Si52–O82": 3.78, "Si49–Si52": 2.4}, "stiff_vibrations_per_cm": [1333, 1415, 2108, 2187, 3622, 3705], "bonded_neighbours_Å": {"Si49": "H73 1.50, Si41 2.33, Si48 2.33, Si52 2.40", "Si52": "H76 1.49, Si44 2.33, Si43 2.34, Si49 2.40", "O81": "H83 0.97, O82 1.45", "O82": "H84 0.97, O81 1.45"}, "hirshfeld_charges_e": {"Si49": 0.07, "Si52": 0.07, "O81": -0.12, "O82": -0.15}, "gap_eV": {"r²SCAN+rVV10": 1.66, "HSE06-D3(BJ)": 2.12}, "dipole_e_Å": -0.03}, {"state": "the saddle", "is": "a saddle", "energy_eV": 0.5, "lengths_Å": {"O81–O82": 1.76, "Si49–O81": 3.35, "Si52–O82": 3.49, "Si49–Si52": 2.4}, "imaginary_wavenumber_per_cm": 407, "stiff_vibrations_per_cm": [2126, 2196, 3715, 3717], "bonded_neighbours_Å": {"Si49": "H73 1.50, Si41 2.33, Si48 2.34, Si52 2.40", "Si52": "H76 1.49, Si44 2.33, Si43 2.34, Si49 2.40", "O81": "H83 0.97, Si51 2.23", "O82": "H84 0.97"}, "hirshfeld_charges_e": {"Si49": 0.07, "Si52": 0.08, "O81": -0.11, "O82": -0.23}, "gap_eV": {"r²SCAN+rVV10": 1.02, "HSE06-D3(BJ)": 1.53}, "dipole_e_Å": -0.09, "other_bonds_since_the_reactants": "Si51–O81 formed"}, {"state": "the path's end", "is": "a minimum", "energy_eV": -5.38, "lengths_Å": {"O81–O82": 2.84, "Si49–O81": 4.04, "Si52–O82": 3.47, "Si49–Si52": 2.4}, "stiff_vibrations_per_cm": [1625, 2182, 2193, 3657, 3849], "bonded_neighbours_Å": {"Si49": "H73 1.49, Si41 2.34, Si48 2.34, Si52 2.40", "Si52": "H76 1.49, Si44 2.33, Si43 2.34, Si49 2.40", "O81": "Si56 1.67, Si51 1.67", "O82": "H84 0.96, H83 0.97"}, "hirshfeld_charges_e": {"Si49": 0.08, "Si52": 0.08, "O81": -0.28, "O82": -0.29}, "gap_eV": {"r²SCAN+rVV10": 1.62, "HSE06-D3(BJ)": 2.08}, "dipole_e_Å": 0.09, "other_bonds_since_the_reactants": "Si51–O81, Si56–O81 and O82–H83 formed, and Si51–Si56 and O81–H83 parted"}]}, "structures": {"about": "Positions in Å of the reacting groups and the atoms that hold them, with the vacuum along +z. The minima and saddles are r²SCAN+rVV10's. The slab is periodic in its plane, so two bonded atoms may be printed a cell apart.", "the path's start": "Si41 4.07 6.60 13.79; Si43 3.93 1.40 13.82; Si44 6.59 4.07 13.80; Si48 1.40 3.93 13.81; Si49 3.16 4.84 15.03; Si51 2.18 0.47 15.05; Si52 4.86 3.15 15.06; Si56 0.48 2.17 15.04; H73 2.76 5.30 16.41; H76 5.29 2.77 16.44; O81 2.75 2.58 17.54; O82 3.30 3.54 18.48; H83 1.88 2.43 17.92; H84 3.25 4.35 17.95", "the saddle": "Si41 4.07 6.60 13.79; Si43 3.94 1.40 13.83; Si44 6.60 4.07 13.79; Si48 1.40 3.93 13.82; Si49 3.17 4.85 15.04; Si51 2.25 0.43 15.13; Si52 4.88 3.15 15.06; Si56 0.42 2.24 15.10; H73 2.77 5.28 16.41; H76 5.31 2.77 16.43; O81 2.13 2.09 16.62; O82 2.99 2.80 17.98; H83 1.61 1.62 17.29; H84 2.82 3.71 17.71", "the path's end": "Si41 4.06 6.58 13.80; Si43 3.96 1.39 13.81; Si44 6.58 4.06 13.80; Si48 1.39 3.96 13.81; Si49 3.15 4.85 15.07; Si51 2.42 0.23 15.12; Si52 4.85 3.15 15.08; Si56 0.23 2.42 15.12; H73 2.75 5.29 16.43; H76 5.29 2.75 16.44; O81 1.31 1.31 15.75; O82 2.79 2.59 17.81; H83 2.12 2.10 17.32; H84 2.38 2.80 18.65"}, "notes_on_the_results": {"doubts": ["By the path's end, Si51–Si56 and O81–H83 parted too. The search didn't ask for that, and the energies include it."]}, "run_times": ["r²SCAN+rVV10 relaxation in VASP, with the learned potential PET-MAD choosing the steps (80 atoms): 462 s on 16 vCPUs (AMD EPYC).", "r²SCAN+rVV10 single point in VASP, after a rough start in RPBE, 21 runs (80 to 84 atoms): 195 to 3,852 s each on 32 vCPUs (AMD EPYC, Intel Xeon).", "search for the step's paths with the learned potential PET-MAD and D3(BJ), 2 runs (84 atoms): 1,846 to 4,361 s each on 16 vCPUs (AMD EPYC).", "starts for a second search with the learned potential PET-MAD and D3(BJ), 2 runs (84 atoms): 241 to 247 s each on 8 vCPUs (AMD EPYC, Intel Xeon).", "searches for saddles and their ends with a learned potential, and not DFT, 2 runs (84 atoms): 242 to 275 s each on one shared H100.", "r²SCAN+rVV10 relaxation in VASP, with the learned potential PET-MAD choosing the steps, 11 runs (80 to 84 atoms): 238 to 653 s each on 32 vCPUs (AMD EPYC, Intel Xeon).", "r²SCAN+rVV10 relaxation of a molecule in VASP, with the learned potential PET-MAD choosing the steps (4 atoms): 272 s on 8 vCPUs (AMD EPYC).", "r²SCAN+rVV10 single point of a molecule in VASP, after a rough start in RPBE, 2 runs (4 atoms): 46 to 99 s each on 8 vCPUs (AMD EPYC).", "r²SCAN+rVV10 search for saddles and their ends in VASP, with the learned potential PET-MAD choosing the steps, 2 runs (84 atoms): 5,307 to 62,711 s each on 32 vCPUs (AMD EPYC, Intel Xeon).", "search for the lowest product with the learned potential PET-MAD and D3(BJ) (84 atoms): 444 s on 16 vCPUs (AMD EPYC).", "rev-vdW-DF2 single point of a molecule in VASP, after a rough start in RPBE (4 atoms): 37 s on 8 vCPUs (AMD EPYC).", "RPBE single point of a molecule in VASP, after a rough start in RPBE (4 atoms): 22 s on 8 vCPUs (AMD EPYC).", "HSE06-D3(BJ) single point of a molecule in VASP, after a rough start in RPBE (4 atoms): 30 s on 8 vCPUs (AMD EPYC).", "rev-vdW-DF2 single point in VASP, after a rough start in RPBE, 6 runs (80 to 84 atoms): 178 to 714 s each on 16 vCPUs (AMD EPYC, Intel Xeon).", "RPBE single point in VASP, after a rough start in RPBE, 6 runs (80 to 84 atoms): 114 to 345 s each on 16 vCPUs (AMD EPYC, Intel Xeon).", "HSE06-D3(BJ) single point in VASP, after a rough start in RPBE, 6 runs (80 to 84 atoms): 371 to 9,568 s each on 32 vCPUs (AMD EPYC, Intel Xeon).", "r²SCAN+rVV10 force constants by finite differences in VASP, 6 runs (80 to 84 atoms): 3,923 to 8,687 s each on 32 vCPUs (AMD EPYC, Intel Xeon).", "r²SCAN+rVV10 force constants by finite differences in VASP (4 atoms): 442 s on 8 vCPUs (AMD EPYC).", "search for open lines to the bond with the learned potential PET-MAD and D3(BJ) (84 atoms): 501 s on 16 vCPUs (Intel Xeon).", "r²SCAN+rVV10 search for a direct attack in VASP, with the learned potential PET-MAD choosing the steps, 2 runs (84 atoms): 2,027 to 3,450 s each on 32 vCPUs (AMD EPYC).", "search for an intact product with the learned potential PET-MAD and D3(BJ) (84 atoms): 244 s on 16 vCPUs (Intel Xeon)."]}